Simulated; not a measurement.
{"formula": "La2NHTe", "space_group": "I-4m2", "property": "electric field gradients and quadrupole couplings", "method": {"name": "r²SCAN", "program": "dft", "known_error": "In our tests on 74 crystals, 83 quadrupole couplings of various elements lay typically 10% from the measured ones, and within 25% four times in five, though small ones can be far off."}, "notes": ["The gradients are for atoms at rest. Vzz is the tensor's principal value of largest size. A coupling is the size of eQVzz/h, for the isotope's tabulated quadrupole moment Q (Stone, IAEA, INDC(NDS)-0833, 2021).", "Spin–orbit coupling is left out, which can move the gradients at and beside Te. In our tests it moved some heavy elements' by next to nothing, and Bi's in Bi₂Se₃ by over half.", "Our tests had no ²H, and no ¹⁴N in a molecule. Where water or a CH₃, NH₃ or NH₄ group turns, a measured coupling is an average, and can be far smaller.", "The remaining notes are on the crystal's structure and ground state.", "With spin–orbit coupling a gap in r²SCAN is usually too narrow, so it needn't be nearer the real one than the gap without."], "caution": "The crystal's structure or ground state is in some doubt; see the notes after the results.", "values": {"sites": {"La": {"Vzz_1e21_V_per_m2": -16.7, "asymmetry": 0.4, "isotope": "139La", "quadrupole_coupling_size_MHz": 83.0, "highest_NQR_line_MHz": 17.5}, "N": {"Vzz_1e21_V_per_m2": -0.187, "asymmetry": 0.0, "Vzz_axis": "along c", "isotope": "14N", "quadrupole_coupling_size_MHz": 0.092, "highest_NQR_line_MHz": 0.069}, "H": {"Vzz_1e21_V_per_m2": 0.0}, "Te": {"Vzz_1e21_V_per_m2": 3.89, "asymmetry": 0.0}}}, "structure": {"cell": {"a": 4.05, "c": 13.44}, "sites": [["La", "4e", 0, 0, 0.3465], ["N", "2c", 0, 0.5, 0.25], ["H", "2d", 0, 0.5, 0.75], ["Te", "2a", 0, 0, 0]], "relaxed_in": "r²SCAN", "starting_structure": "a calculated one from the Alexandria database"}, "ground_state": {"method": "r²SCAN", "program": "dft", "energy_above_hull_meV_per_atom": 0, "magnetic_order": "none"}, "notes_on_the_results": {"notes": ["By Löwdin's projections, N's p orbital along the axis of Vzz holds 1.38 electrons, and the two across it 1.35 each on average. These counts move charge from anions to cations, so they compare only between sites with like neighbours, and to about 0.03 electron. In our tests an imbalance of under 0.2 electron followed the gradient poorly.", "At H, Vzz is under 0.005 in size, and is counted as zero.", "The remaining notes are on the crystal's structure and ground state.", "Without spin–orbit coupling, a narrow gap in r²SCAN of a compound of Sb, Te, Hg or Tl can be too wide as well as too narrow."]}, "run_times": {"this_property": ["r²SCAN single point with electric field gradients (5 atoms, 400 k-points): 10 s on 4 vCPUs (Intel Xeon).", "r²SCAN single point (5 atoms, 400 k-points): 18 s on 4 vCPUs (Intel Xeon).", "Together these used 1.9 vCPU-minutes."]}}